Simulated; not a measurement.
{"formula": "Zr3NbMn8", "space_group": "Cm", "property": "plasma frequency and Fermi velocity", "method": {"name": "r²SCAN", "program": "The DFT code and BoltzTraP2 26.3.1", "known_error": "In our tests on 28 metals, its plasma frequencies missed the measured ones by 13% in the median and were mostly too high, most of all in the magnets Fe and FeSn, at 1.7 and 2.6 times the measured."}, "notes": ["BoltzTraP2 interpolated the bands from 775 irreducible k-points. The sums over the Fermi surface are at 300 K, without spin–orbit coupling. The plasma frequency is Drude's, unscreened. All electrons are taken to have one mean free path λ, which isn't calculated. Correlations that make electrons heavier are left out.", "These are the figures of the magnetic order that is given, and can change much with that order.", "The remaining notes are on the crystal's structure and ground state.", "A non-collinear magnetic order, of which none was calculated, may be lower.", "r²SCAN can give a metal moments that are too large, or that the real one lacks, and can choose the wrong order.", "r²SCAN's large moments on Mn made several metals' volumes over 5% too large in our tests."], "caution": "The crystal's structure or ground state is in some doubt; see the notes after the results.", "values": {"plasma_frequency_eV": 1.89, "rms_fermi_velocity_1e5_m_per_s": 1.7, "resistivity_times_mean_free_path_1e-16_ohm_m2": 25.5, "lowest_plasma_frequency_eV": 1.8, "highest_plasma_frequency_eV": 2.03, "resistivity_times_mean_free_path_along_best_axis_1e-16_ohm_m2": 22.3, "resistivity_times_mean_free_path_along_worst_axis_1e-16_ohm_m2": 28.1, "spin_polarisation_of_current_percent": 11}, "structure": {"cell": {"a": 8.781, "b": 5.231, "c": 8.901, "beta": 108.88}, "sites": [["Zr", "2a", 0, 0, 0], ["Zr", "2a", 0.1467, 0, 0.373], ["Zr", "2a", 0.5238, 0, 0.5072], ["Nb", "2a", 0.6234, 0, 0.8752], ["Mn", "2a", 0.0745, 0, 0.692], ["Mn", "2a", 0.312, 0, 0.9407], ["Mn", "2a", 0.5737, 0, 0.1845], ["Mn", "2a", 0.8323, 0, 0.4361], ["Mn", "4b", 0.3221, 0.2513, 0.1847], ["Mn", "4b", 0.3254, 0.2499, 0.6912]], "relaxed_in": "r²SCAN", "starting_structure": "a calculated one, made by putting other elements into a structure from the Materials Project or the Crystallography Open Database and relaxing it with the learned potential PET-OMat"}, "ground_state": {"method": "r²SCAN", "program": "dft", "energy_above_hull_meV_per_atom": 34, "magnetic_order": "ferrimagnetic", "kind_of_order_is_decided_in_this_method": false}, "notes_on_the_results": {"notes": ["The plasma frequency is 2.03 eV at 11° from a, 1.84 along b and 1.80 at 11° from the normal to the ab plane, with a root mean square of 1.89.", "The resistivity times λ is 22.3 × 10⁻¹⁶ Ω m² along a, 26.9 normal to the ab plane and 28.1 along b, with a harmonic mean of 25.5.", "The mean plasma frequency is 1.41 eV for the majority spin and 1.26 eV for the minority spin, which add in squares. In these sums the two spins have 0.53 and 0.23 states per eV and atom, with root-mean-square velocities of 1.52 and 2.05 × 10⁵ m/s. With one relaxation time, the current's spin polarisation is 11%, in favour of the majority spin.", "The remaining notes are on the crystal's structure and ground state.", "The crystal's relaxation began in space group R3m with 12 atoms in the primitive cell, and didn't keep that symmetry.", "The magnetic order is undecided, since the lowest states are too close to rank with confidence.", "Against the structure on which the magnetic orders were first compared, the lowest one's relaxation strains the crystal by up to 3.2% and shifts atoms by up to 0.12 Å."]}, "run_times": {"this_property": ["r²SCAN single point with band energies, 6 runs (12 atoms, 480 k-points, spin-polarised): from 50 s (bands at 115 k-points) to 98 s (bands at 320 k-points) on 16 vCPUs (AMD EPYC), summing to 8.2 min.", "BoltzTraP2, band interpolation and Boltzmann transport, 3 runs (12 atoms, 17 bands): from 8 s (115 irreducible k-points) to 12 s (775 irreducible k-points) on 4 vCPUs (AMD EPYC), summing to 28 s.", "Together these used 2.2 vCPU-hours."]}}